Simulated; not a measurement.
{"formula": "Ni2NbAl", "space_group": "Fm-3m", "property": "the formation energy and the cohesive energy", "method": {"name": "the RPA on formation and cohesion, starting from the crystal as relaxed in r²SCAN", "program": "VASP 6.6.1", "as_run": ["VASP calculated the energy by the RPA, with exact exchange, on r²SCAN's orbitals, for the structure that r²SCAN relaxed, and moved no atom."], "by_quantity": ["formation energy, cohesive energy: RPA"], "in_general": "Exact exchange plus correlation in the random-phase approximation (RPA), on r²SCAN's orbitals, for the relaxed crystal, its elements and most free atoms, without vibrations. It takes metals and magnets. In our tests it missed 41 measured formation enthalpies by 0.05 eV per atom on average, and r²SCAN by 0.07. Twelve light insulators' cohesive energies were 0.1 to 0.4 eV per atom below the measurements in Goldzak et al. (2022). VASP gives the exchange and correlation energies. In a second check, our DFT code repeats them for the crystal and most elements, but no free atom. Our own scripts combine and extrapolate runs with several cutoffs, k-meshes, boxes and frozen cores.", "caveats": ["The error is judged from the changes with the k-mesh and from tests against a second program. The cohesive energy's error also has an allowance for the free atoms, which is largest, and partly a guess, for an open d shell. Both errors leave out the RPA's own error.", "The RPA's orbitals, r²SCAN's and not PBEsol's, were chosen here partly because they matched measured energies and volumes slightly better, in tests that may have included this crystal."]}, "notes": ["VASP calculated the energy by the RPA, with exact exchange, on r²SCAN's orbitals, for the structure that r²SCAN relaxed, and moved no atom.", "The exact exchange has a correction for the frozen outer core of Al, from separate runs with and without those shells in the valence.", "The error is judged from the changes with the k-mesh and from tests against a second program. The cohesive energy's error also has an allowance for the free atoms, which is largest, and partly a guess, for an open d shell. Both errors leave out the RPA's own error. Between two forms of one formula the elements cancel, which usually leaves an error of 0.01 to 0.025 eV per atom. The calculations went as far as 125 k-points for Ni₂NbAl, with reduced cutoffs on the finest mesh."], "values": {"formation_energy_by_the_RPA_in_eV_per_atom": -0.42, "cohesive_energy_by_the_RPA_in_eV_per_atom": 5.09}, "structure": {"cell": {"a": 5.948}, "sites": [["Ni", "8c", 0.25, 0.25, 0.25], ["Nb", "4a", 0, 0, 0], ["Al", "4b", 0.5, 0.5, 0.5]], "relaxed_in": "r²SCAN", "starting_structure": "a calculated one from the Materials Project"}, "notes_on_the_results": {"notes": ["Formation energy by the RPA: −0.42 ± 0.04 eV per atom, from ferromagnetic fcc Ni (space group Fm-3m), bcc Nb (space group Im-3m) and fcc Al (space group Fm-3m), whose energies were found beforehand. r²SCAN makes the moments of metallic Ni too large, so the magnetic part of its energy is the RPA's on PBEsol's orbitals, which in VASP changes the metal's energy by only 0.001 eV for each Ni atom. Solid Ni, Nb and Al are as r²SCAN+rVV10 relaxed them.", "r²SCAN itself gives a formation energy of −0.451 eV per atom.", "Cohesive energy by the RPA: 5.09 ± 0.31 eV per atom, from free atoms, without zero-point motion. For comparison, it gives 4.3 ± 0.6 for ferromagnetic fcc Ni, 7.0 ± 0.3 for bcc Nb and 3.22 for fcc Al, in eV per atom.", "r²SCAN itself gives a cohesive energy of 5.28 eV per atom. On the same structure as the RPA, exact exchange alone gives −1.1 eV per atom, so that without correlation the crystal wouldn't be bound."], "on_the_method": {"uncertainty_of_the_calculation": {"formation energy": "0.04 eV per atom", "cohesive energy": "0.31 eV per atom"}}}, "run_times": {"this_calculation": ["Choice of k-meshes: 1 s on 4 vCPUs (Intel Xeon).", "VASP, r²SCAN ground state (4 atoms, 18×18×18 k-mesh): 1.8 min on 16 vCPUs (Intel Xeon).", "VASP, RPA@r²SCAN total energy with its ground state (4 atoms, 3×3×3 k-mesh, 460 eV cutoff, all bands, 307 eV response cutoff): 7.8 min on 16 vCPUs (Intel Xeon).", "VASP, EXX@r²SCAN energy with its ground state, 2 runs (4 atoms, 3×3×3 k-mesh): 30 to 55 s each on 16 vCPUs (AMD EPYC).", "VASP, RPA@r²SCAN total energy at reduced cutoffs with its ground state, 3 runs (4 atoms, 380 eV cutoff, bands to 220 eV, 150 eV response cutoff): from 66 s (3×3×3 k-mesh) to 8.9 min (5×5×5 k-mesh) on 16 vCPUs, summing to 13 min.", "Together these used 6.3 vCPU-hours."]}}